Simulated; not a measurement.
{"reaction": "PdMe2(tmeda) → PdMe2 + tmeda", "what": "Loss of tmeda from dimethyl(tetramethylethylenediamine)palladium as a neutral molecule, in the gas", "ligands": {"Me": "methyl", "tmeda": "tetramethylethylenediamine"}, "about": "Each species is calculated as one uncharged molecule in vacuum, in its lowest form found, whatever its form in a real solid, liquid or vapour. Molecules are chosen to fill series, and some have never been made.", "series": ["Loss of tmeda from MMe2(tmeda) as a neutral molecule, in the gas"], "method": {"program": "The DFT code, in Gaussian basis sets, with all electrons and scalar relativity (X2C).", "structures": "Shapes, conformers and spins were searched with the learned potential OrbMol-v2. The lowest few of each spin were then relaxed in PBE0-D3(BJ), which also gave the harmonic vibrations. That used x2c-TZVPPall on C and H, and the energies' basis on other atoms.", "energies": "Single points on those structures, each with a search for lower electronic states, in x2c-TZVPPall (quadruple zeta from K on) with added diffuse functions, and with no counterpoise correction. Open shells are unrestricted, and so is a singlet where that lowers it. Each species has the spin that is lowest in ωB97M-V, which is the main method. ωB97M(2) is a double hybrid. Its second-order term can fail badly for a partly filled d shell, above all in the first row.", "CCSD(T)": "On restricted Hartree–Fock orbitals, in x2c-TZVPPall, plus MP2's change on going to x2c-QZVPPall with added diffuse functions. Hf to Hg instead have cc-pwCVTZ-PP and cc-pwCVQZ-PP, with core potentials. The valence is correlated, with any shells just under it, and the rest is frozen. It isn't extrapolated to a complete basis.", "thermal_terms": "An ideal gas at 1 bar, of rigid rotors with PBE0-D3(BJ)'s unscaled harmonic vibrations. The entropy of modes under about 100 cm⁻¹ is damped by Grimme's formula. Only one conformer counts, so entropies and free energies of floppy molecules are rough. All the methods share these terms, and the spin–orbit shift.", "charges_and_bond_orders": "Intrinsic charges and spin populations come from the DFT code's own form of intrinsic atomic orbitals, and bond orders are Wiberg–Mayer indices in similar orbitals.", "spin_orbit_coupling": "Its shift is that of self-consistent two-component PBE0, in a triple-zeta basis with spin–orbit core potentials on heavy atoms. A light degenerate radical has its first-order lowering instead, and a free F, Cl or Br atom has its hydride's shift plus that lowering (an atom's from the DFT code's built-in PBE atom)."}, "check_against_measurements": "This reaction counts as unchecked, as the check had too few cases like it. On 25 measured binding enthalpies of neutral ligands (mostly CO on transition metals, and amines and ethers on group 13), ωB97M-V is off by a mean of 13 kJ/mol (12%), and misses the marks that were set beforehand.", "check_of_the_search": "Of 139 random reactions that were searched again, with 2.5 times the effort and other random starts, 0 of 263 species and 2 of 32 saddles came out over 4 kJ/mol lower. The largest fall in a barrier was 41 kJ/mol (13%). The reaction enthalpies moved by a mean of 0.1 kJ/mol (0.04%). That leaves out 1 whose repeat hadn't ended.", "products_less_reactants": {"enthalpy_at_298_K_kJ_per_mol": {"ωB97M-V": 177.0, "PBE0-D3(BJ)": 167.2, "r²SCAN-D4": 175.2, "ωB97M(2)": 198.4, "CCSD(T)": 194.6}, "agreement": "The 5 values agree on its sign. They span 31 kJ/mol, or 18% of ωB97M-V's.", "its_parts_kJ_per_mol": {"ωB97M-V electronic energy": 186.9, "spin–orbit shift": 0.1, "PBE0-D3(BJ) zero-point energy": -12.9, "heating to 298 K": 2.9}, "PBE0-D3(BJ)_entropy_at_298_K_J_per_mol_K": 207, "ωB97M-V_Gibbs_energy_at_1_bar_kJ_per_mol": {"298 K": 115, "500 K": 75, "700 K": 36}, "D3(BJ)_dispersion's_part_of_PBE0's_value_kJ_per_mol": 32.3}, "the_broken_bond_in_PBE0-D3(BJ)": {"ligand": "tmeda", "binds": "by 2 of its 2 possible donor atoms", "distances_Å": {"Pd–N": [2.245, 2.245]}, "sum_of_those_bonds'_orders": 0.35, "ligand's_intrinsic_charge_e": 0.25, "ligand's_Bader_charge_e": 0.2, "electronic_energy_to_part_the_unrelaxed_fragments_kJ_per_mol": 199, "their_relaxation_afterwards_kJ_per_mol": {"the rest": -9, "the ligand": -13}}, "ceilings_on_the_rate": {"method": "A rough ceiling, as no path was searched: the equilibrium constant, times the rate at which the two products would rejoin if every collision of hard spheres 5 Å across did so, and at most kT/h. A barrier to rejoining, a change of spin or the need to line up makes the real rate lower, perhaps by powers of ten. It's the forward rate alone, in the high-pressure limit, so a small molecule at a reactor's pressure can be far slower, and a surface far faster. The rates aren't checked against measurements, and an error of 10 kJ/mol changes one 8-fold at 300 °C. The methods share their entropies, whose error can be tenfold too, and isn't in the spread.", "200 °C": {"log10_of_the_rate_per_s": {"ωB97M-V": 0.9, "PBE0-D3(BJ)": 1.9, "r²SCAN-D4": 1.1, "ωB97M(2)": -1.5, "CCSD(T)": -1.1}, "spread_across_methods_in_powers_of_ten": 3.4, "in_ωB97M-V": {"set_by": "the products' parting", "ΔH_kJ_per_mol": 175, "log10_of_the_prefactor_of_exp(−ΔH/RT)_per_s": 20.2}}, "300 °C": {"log10_of_the_rate_per_s": {"ωB97M-V": 4.2, "PBE0-D3(BJ)": 5.0, "r²SCAN-D4": 4.3, "ωB97M(2)": 2.2, "CCSD(T)": 2.6}, "spread_across_methods_in_powers_of_ten": 2.8, "in_ωB97M-V": {"set_by": "the products' parting", "ΔH_kJ_per_mol": 173, "log10_of_the_prefactor_of_exp(−ΔH/RT)_per_s": 20.0}}, "400 °C": {"log10_of_the_rate_per_s": {"ωB97M-V": 6.4, "PBE0-D3(BJ)": 7.2, "r²SCAN-D4": 6.6, "ωB97M(2)": 4.8, "CCSD(T)": 5.1}, "spread_across_methods_in_powers_of_ten": 2.4, "in_ωB97M-V": {"set_by": "the products' parting", "ΔH_kJ_per_mol": 172, "log10_of_the_prefactor_of_exp(−ΔH/RT)_per_s": 19.8}}}, "species": [{"species": "PdMe2(tmeda)", "name": "dimethyl(tetramethylethylenediamine)palladium", "formula": "C8H22N2Pd", "spin": "singlet", "spins_tried": ["singlet", "triplet"], "starts_relaxed": {"by the learned potential": 46, "by DFT, until clearly higher": 2}, "in_PBE0-D3(BJ)": {"bonds_to_the_centre": [{"ligand": "Me", "count": 2, "distances_Å": {"Pd–C": 2.015}, "bond_order": 0.73, "relaxed_force_constant_N_per_m": 221, "ligand's_intrinsic_charge_e": -0.34}, {"ligand": "tmeda", "count": 1, "binds": "by 2 of its 2 possible donor atoms", "distances_Å": {"Pd–N": [2.245, 2.245]}, "sum_of_those_bonds'_orders": 0.35, "ligand's_intrinsic_charge_e": 0.25}], "angles_degrees": {"C–Pd–C": [87], "C–Pd–N": [96, 177], "N–Pd–N": [82]}, "centre's_charge_e": {"intrinsic": 0.42, "Bader": 0.33}, "dipole_moment_D": 6.43, "highest_filled_level_eV": -5.11, "orbital_gap_eV": 4.67, "zero_point_energy_kJ_per_mol": 784.1, "entropy_at_298_K_J_per_mol_K": 508, "strongest_harmonic_infrared_bands_[cm⁻¹,km/mol]": [[1499, 86], [2986, 323], [2996, 330], [3068, 83], [3114, 113]], "atoms_Å": "Pd 0.000 0.000 0.000; C 1.577 -0.548 -1.129; H 2.421 0.119 -0.921; H 1.376 -0.512 -2.201; H 1.876 -1.573 -0.876; C -0.528 1.214 -1.519; H -1.189 0.670 -2.203; H -1.075 2.082 -1.128; H 0.322 1.584 -2.094; C 1.919 -1.209 2.120; N 0.513 -1.314 1.747; C 0.202 -2.699 1.414; C -0.334 -0.823 2.835; C -1.732 -0.492 2.362; N -1.731 0.539 1.323; C -1.508 1.865 1.889; C -3.000 0.528 0.604; H 2.162 -0.169 2.332; H 2.146 -1.823 3.004; H 2.538 -1.541 1.288; H 0.393 -3.365 2.269; H 0.820 -3.011 0.574; H -0.839 -2.794 1.113; H -0.388 -1.557 3.653; H 0.140 0.071 3.243; H -2.346 -0.183 3.221; H -2.201 -1.382 1.941; H -0.554 1.901 2.412; H -1.471 2.595 1.082; H -2.313 2.139 2.587; H -2.971 1.272 -0.189; H -3.842 0.750 1.276; H -3.151 -0.450 0.149"}}, {"species": "PdMe2", "name": "dimethylpalladium", "formula": "C2H6Pd", "spin": "singlet", "spins_tried": ["singlet", "triplet"], "starts_relaxed": {"by the learned potential": 22, "by DFT, until clearly higher": 2}, "in_PBE0-D3(BJ)": {"bonds_to_the_centre": [{"ligand": "Me", "count": 2, "distances_Å": {"Pd–C": 1.977}, "bond_order": 0.87, "relaxed_force_constant_N_per_m": 228, "ligand's_intrinsic_charge_e": -0.16}], "angles_degrees": {"C–Pd–C": [92]}, "centre's_charge_e": {"intrinsic": 0.32, "Bader": 0.17}, "dipole_moment_D": 1.16, "highest_filled_level_eV": -6.12, "orbital_gap_eV": 4.69, "zero_point_energy_kJ_per_mol": 186.1, "entropy_at_298_K_J_per_mol_K": 316, "strongest_harmonic_infrared_bands_[cm⁻¹,km/mol]": [[730, 23], [741, 42], [1180, 48], [3015, 36], [3126, 29]], "atoms_Å": "Pd 0.000 0.000 0.000; C -0.181 1.955 0.229; H 0.539 2.327 0.957; H -1.196 2.217 0.525; H 0.042 2.360 -0.765; C -0.457 -0.347 1.892; H 0.262 0.129 2.558; H -0.395 -1.438 1.985; H -1.468 -0.006 2.112"}}, {"species": "tmeda", "name": "tetramethylethylenediamine", "formula": "C6H16N2", "smiles": "CN(C)CCN(C)C", "spin": "singlet"}], "run_times": ["search over shapes, conformers and spins, with the learned potential OrbMol-v2, 3 runs (9 to 33 atoms): 29 to 222 s each on 4 vCPUs (AMD EPYC, Intel Xeon).", "PBE0-D3(BJ) relaxations and vibrations, in the DFT code (33 atoms): 415 s on 16 vCPUs (Intel Xeon).", "single points in four functionals, with PBE0's charges and bond orders, in the DFT code (33 atoms): 298 s on 16 vCPUs (AMD EPYC).", "PBE0-D3(BJ) relaxations and vibrations, in the DFT code (9 atoms): 194 s on 4 vCPUs (AMD EPYC).", "single points in four functionals, with PBE0's charges and bond orders, in the DFT code (9 atoms): 169 s on 4 vCPUs (AMD EPYC).", "PBE0-D3(BJ) relaxations and vibrations, in the DFT code (24 atoms): 144 s on 8 vCPUs (AMD EPYC).", "single points in four functionals, with PBE0's charges and bond orders, in the DFT code (24 atoms): 118 s on 8 vCPUs (AMD EPYC).", "PBE0 single points without and with spin–orbit coupling, in the DFT code, 2 runs (24 to 33 atoms): 15 to 67 s each on 8 vCPUs (AMD EPYC).", "CCSD(T) in a triple-zeta basis, and MP2 in a quadruple-zeta one, in the DFT code (33 atoms): 93 s on one H200.", "PBE0 single points without and with spin–orbit coupling, in the DFT code (9 atoms): 13 s on 4 vCPUs (AMD EPYC).", "CCSD(T) in a triple-zeta basis, and MP2 in a quadruple-zeta one, in the DFT code (9 atoms): 45 s on 8 vCPUs (AMD EPYC).", "CCSD(T) in a triple-zeta basis, and MP2 in a quadruple-zeta one, in the DFT code (24 atoms): 295 s on 32 vCPUs (AMD EPYC).", "PBE0-D3(BJ) single points of the two unrelaxed fragments, in the DFT code (9 atoms): 16 s on 8 vCPUs (AMD EPYC)."]}